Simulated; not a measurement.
{"formula": "Ni0.5Zn1.5P2O7", "space_group": "C2/m", "property": "random alloy", "of": {"alloy": "(Ni1-xZnx)2P2O7", "x": 0.75}, "method": {"name": "r²SCAN+U (U = 2.4 eV on Ni) on a special quasirandom cell of 88 atoms, at 0 K and without the entropy of mixing; the gap is HSE06's without spin–orbit coupling, from that cell's highest filled level to its lowest empty one", "program": "The DFT code, and icet 4.0 for the arrangement", "known_error": "In our tests on 44 magnetic insulators of 3d metals, HSE06 missed the measured gap, mostly an edge of absorption, by 0.7 eV on average, and was usually too wide."}, "notes": ["The gap is that of one small arrangement, whose outermost levels may lie on a few atoms, so it can differ in a larger cell.", "In our tests two codes' mixing energies differed by up to 1.3 meV per atom, which here would be 0.04 eV in the interaction parameter.", "r²SCAN+U can choose the wrong magnetic order for an end member, or give one to a crystal that really has none.", "The cell holds only 4 Ni atoms, so it is a rough stand-in for a random alloy.", "The distances are means over each shared site's 4 nearest atoms.", "The formation energy is relative to Ni's fitted energy, hcp Zn, black P (measured enthalpies usually start from red P or else from white P, which lies higher) and O₂'s fitted energy."], "structure": {"cell": {"a": 6.749, "b": 8.255, "c": 4.551, "beta": 106.9}, "sites": [[{"Ni": 0.25, "Zn": 0.75}, "4g", 0, 0.3137, 0], ["P", "4i", 0.2038, 0, 0.4106], ["O", "2c", 0, 0, 0.5], ["O", "4i", 0.3749, 0, 0.716], ["O", "8j", 0.2072, 0.1507, 0.2277]], "relaxed_in": "r²SCAN+U", "starting_structure": "one between the relaxed Ni2P2O7 and Zn2P2O7, both begun in the structure of Ni2P2O7, which is a calculated one from the Materials Project"}, "values": {"band_gap_eV": 5.23, "mixing_energy_meV_per_atom": -2.5, "interaction_parameter_eV_per_shared_site": -0.073, "formation_energy_eV_per_atom": -2.229, "net_spin_moment_μB_per_atom": 0.0, "mean_sizes_of_spin_moments_in_atomic_spheres_μB": {"Ni": 1.71}, "density_g_per_cm3": 4.13, "volume_Å3_per_atom": 11.03, "volume_above_vegards_law_percent": 3.1, "mean_nearest_neighbour_distances_Å": {"Ni–O": 2.02, "Zn–O": 2.03}}, "ground_state": {"method": "r²SCAN+U", "program": "dft", "energy_above_hull_meV_per_atom": 9}, "notes_on_the_results": {"notes": ["By a learned potential, Zn2P2O7 would distort in this structure and gain 10 meV per atom. Its energy and volume leave that out, while the alloy's cell was free to distort, so the mixing energy may be too low, and the departure from Vegard's law may be the distortion's.", "Among measured and predicted phases the hull is of ZnNiP2O7 (P2_1/c) and Zn2P2O7 (Pbcm), and lies 11 meV per atom below the end members in this structure, from which the mixing energy is taken.", "The cell's spins were started in the antiferromagnetic order that was found for Ni2P2O7. No other start was tried, so a lower state may exist, and a real alloy's spins may be disordered. The mixing energy is taken from each end member's own lowest state, which for Zn2P2O7 has no moments.", "The structure is the supercell's average, in Ni2P2O7's symmetry, and the atoms lie up to 0.50 Å from its sites. A learned potential took the relaxation's first steps, and DFT finished it.", "The Zn₂P₂O₇ on the hull lies 3 meV per atom below a measured form, which is in space group C2/c (COD 2310787)."]}, "run_times": {"this_property": ["r²SCAN+U single point, 15 runs: from 5 s (11 atoms, 80 k-points, spin-polarised) to 55 s (11 atoms, 360 k-points, spin-polarised) on 4 vCPUs, summing to 3.9 min.", "r²SCAN+U single point, 4 runs (22 atoms, spin-polarised, light settings): from 6 s (40 k-points) to 7 s (48 k-points) on 16 vCPUs (AMD EPYC), summing to 27 s.", "r²SCAN+U relaxation (11 atoms, 80 k-points, spin-polarised, 5 steps): 11 s on 4 vCPUs (AMD EPYC 9R45).", "r²SCAN+U single point with band energies, 3 runs (22 atoms, 180 k-points, spin-polarised): from 4 s (bands at 101 k-points) to 4 s (bands at 33 k-points) on one H100 GPU, summing to 12 s.", "The learned potential PET-MAD, first guess at the structure, which DFT may not use (11 atoms): 15 s on 4 vCPUs (Intel Xeon).", "r²SCAN single point, 2 runs (11 atoms): 13 s (80 k-points, spin-polarised) and 22 s (324 k-points) on 4 vCPUs (AMD EPYC).", "r²SCAN relaxation (11 atoms, 80 k-points, 6 steps): 13 s on 4 vCPUs (AMD EPYC).", "r²SCAN single point with band energies (11 atoms, 324 k-points, bands at 173 k-points): 13 s on 16 vCPUs (AMD EPYC).", "r²SCAN single point with band energies (11 atoms, 324 k-points, bands at 20 k-points): 18 s on 4 vCPUs (AMD EPYC).", "The learned potential PET-OMat, relaxations of the shaken end members, with the choice of their supercell (88 atoms): 70 s on 4 vCPUs (Intel Xeon).", "icet and the learned potential PET-OMat, search for a special quasirandom structure, and its relaxation to start DFT from (88 atoms): 69 s on 4 vCPUs (Intel Xeon).", "r²SCAN+U relaxation, unconverged (88 atoms, 18 k-points, spin-polarised, 6 steps): 4.1 min on 16 vCPUs (AMD EPYC).", "r²SCAN+U relaxation (88 atoms, 18 k-points, spin-polarised, 3 steps): 2.0 min on 16 vCPUs (AMD EPYC).", "r²SCAN+U single point (88 atoms, 48 k-points, spin-polarised): 3.6 min on 16 vCPUs (AMD EPYC).", "r²SCAN+U single point with band energies, 2 runs (88 atoms, 48 k-points, spin-polarised): 6.0 min (bands at 51 k-points) and 8.9 min (bands at 83 k-points) on 16 vCPUs (AMD EPYC).", "HSE06 single point with band energies (88 atoms, 8 k-points, bands at 3 k-points, spin-polarised): 3.1 min on 32 vCPUs (AMD EPYC).", "Together these used 8.9 vCPU-hours and 12 s of an H100.", "Its runs, timed or not, include those on its pure end members."]}}